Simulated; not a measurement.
{"formula": "YPtGe", "space_group": "P-6m2", "property": "orbital make-up of the electronic states", "method": {"name": "r²SCAN, with Löwdin's projections of the states", "program": "our DFT code", "known_error": "In our tests on 61 crystals, our DFT code and VASP agreed within 0.05 eV on a centre and 1 point on a share nine times in ten, but another choice of orbitals often changes a share by 10 to 60% of itself, and typically moves a centre by 0.1 eV, or by 0.3 for an early metal's d and 0.7 for a metal's p."}, "notes": ["Our DFT code projects the states on free atoms' orbitals, made orthogonal by Löwdin's method, and our own script averages over energy, so counts and shares are approximate.", "A shell's centre is the mean energy of the middle 80% of its filled states, over all its element's atoms, and its marks are the means around their 10% and 90% points. Its count includes its share of the bonds, so a formally empty shell has one too.", "Energies are from the Fermi level, and states are counted down to −12 eV, or −17 for Y 4d, Ge 4s and Ge 4p. A shell may have gaps between its marks, so its centre is a mean and needn't be a level. Weight in a distant band can pull a mark far out, and the centre too.", "Densities of states are of both spins, and are converged to about 5%, except beside narrow peaks and in dips. Those at the Fermi level are averaged over about 0.1 eV, so beside a steep edge they take in its tail.", "The rest of the states lies in shells that aren't named, such as most elements' outer s, or in no orbital, as between the atoms. Most metals' empty p shells aren't projected on, so their neighbours' counts and shares take in part of that weight.", "The d shell of Y is wide enough to take in part of the neighbours' states, so its weight in the filled states and at the Fermi level can be too high.", "These states are calculated without spin–orbit coupling, which would split Pt 5d."], "caution": "The crystal's structure or ground state is in some doubt; see the notes after the results.", "structure": {"cell": {"a": 4.364, "c": 3.615}, "sites": [["Y", "1a", 0, 0, 0], ["Pt", "1d", "1/3", "2/3", 0.5], ["Ge", "1f", "2/3", "1/3", 0.5]], "relaxed_in": "r²SCAN", "starting_structure": "a calculated one from the Materials Project"}, "values": {"filled_shells": {"Y 4d": {"electrons_per_atom": 2.0, "centre_eV": -2.98, "lower_mark_eV": -7.7, "upper_mark_eV": -0.4}, "Pt 5d": {"electrons_per_atom": 9.0, "centre_eV": -3.59, "lower_mark_eV": -5.0, "upper_mark_eV": -1.8}, "Ge 4s": {"electrons_per_atom": 1.4, "centre_eV": -9.12, "lower_mark_eV": -10.3, "upper_mark_eV": -3.5}, "Ge 4p": {"electrons_per_atom": 3.0, "centre_eV": -3.18, "lower_mark_eV": -5.6, "upper_mark_eV": -0.6}}, "states_at_the_fermi_level_per_eV_per_atom": 0.48, "mean_states_per_eV_per_atom_in_ranges_from_the_fermi_level": {"−1.5 to 0 eV": 0.53, "−0.3 to 0 eV": 0.44, "0 to 0.3 eV": 0.46, "0 to 1.5 eV": 0.43}, "shares_at_the_fermi_level_percent": {"Y 4d": 43, "Ge 4p": 29, "Pt 5d": 15, "Ge 4s": 1, "the rest": 11}, "states_at_the_fermi_level_per_eV_per_atom_of_its_element": {"Y 4d": 0.62, "Pt 5d": 0.22, "Ge 4s": 0.021, "Ge 4p": 0.42}}, "ground_state": {"method": "r²SCAN", "program": "our DFT code", "energy_above_hull_meV_per_atom": 49, "magnetic_order": "none"}, "notes_on_the_results": {"notes": ["Within 1.5 eV of the Fermi level the density of states, per eV and atom and averaged over about 0.1 eV, is highest (0.71) at −1.20 eV. Within 1.5 eV of the Fermi level it is lowest (0.37) at +0.90 eV.", "The remaining notes are on the crystal's structure and ground state.", "The crystal lies 49 meV per atom above another structure of this formula, one built by analogy with a form of SmPtGe, in space group Pmmn.", "Another structure of this formula, one from the Materials Project in space group Pnma, lies 45 meV per atom below the crystal."]}, "run_times": {"this_property": ["Our DFT code, r²SCAN single point with density of states (3 atoms, 810 k-points, 5,202-point k-mesh for the density of states): 39 s on 4 vCPUs (Intel Xeon)."]}}